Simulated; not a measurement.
{"series": "Core levels after a step on several surfaces: TiCl₄ dissociates at its bond to Cl", "what_changes": "the surface", "about": "These values are gathered from the members' own records, and the series may have further members that aren't given here. A pair of members is compared in the methods that have both. The methods disagree on it if two put it in opposite orders, each by more than any stated margin, and it's otherwise too close to tell if one is within that margin. Signs are counted likewise. A percentage is null where the mean size is within the margin. Agreement between methods doesn't show that they're right.", "quantities": [{"quantity": "Ti 2p3/2 binding energy from the Fermi level, in eV", "methods_and_checks": ["Plane-wave PAW DFT in VASP 6.6.1, as the difference of total energies with and without a core hole, corrected on a surface for the hole's periodic images. Each functional takes the same structure, which r²SCAN+rVV10 in our DFT code relaxed, mostly from a learned potential's proposal. Each element's binding energies are tied to one measured line, so the functionals' agreement on their size shows little, and it's their changes between members that test them. The runs have a frozen core, and on our test molecules r²SCAN's 2p shifts of Al, Si, P and S were on average 6 to 7% larger than all-electron PySCF's, by up to 0.6 eV, and some metals' were off by as large a share or more. A small shift whose initial- and final-state parts nearly cancel can be off by a larger one. A member with unlike atoms of an element gives the sort that its note names. Unless the quantity names an element, that atom can be of another element from one member to the next, as the one that binds comes first. Outside metals each face has its own zero, its vacuum level, so a change of binding energy between faces includes that of their potentials, and spectra wouldn't show it as it stands. Members can differ in their site and coverage, and their own records have the known errors."], "members": [{"member": "Mo(110), with half a layer of O in threefold hollows (2×1)", "note": "2p3/2 of Ti in Cl3Ti, bonded to 3 Cl, and to 2 O of the surface; its own record has a doubt; its sort is unchecked against measurements. The runs have no spin, and for such a Ti cases with and without spin compare poorly.", "RPBE": 455.57, "PBEsol": 455.54}, {"member": "Ru(0001), with a quarter layer of O in hcp hollows (2×2)", "note": "2p3/2 of Ti in Cl3Ti, bonded to 3 Cl, and to 2 O and Ru of the surface; its own record has a doubt; its sort is unchecked against measurements. The runs have no spin, and for such a Ti cases with and without spin compare poorly.", "RPBE": 455.43, "PBEsol": 455.38}, {"member": "W(110), with half a layer of O in threefold hollows (2×1)", "note": "2p3/2 of Ti in Cl3Ti, bonded to 3 Cl, and to 2 O of the surface; its own record has a doubt; its sort is unchecked against measurements. The runs have no spin, and for such a Ti cases with and without spin compare poorly.", "RPBE": 455.46, "PBEsol": 455.43}, {"member": "bare Ag(111)", "note": "2p3/2 of Ti in Cl3Ti, bonded to 3 Cl, and to 3 Ag of the surface; its own record has a doubt; its sort is unchecked against measurements. The runs have no spin, and for such a Ti cases with and without spin compare poorly.", "RPBE": 455.21, "PBEsol": 455.23}, {"member": "bare Al(111)", "note": "2p3/2 of Ti in Cl3Ti, bonded to 3 Cl, and to 4 Al of the surface; its own record has a doubt; its sort is unchecked against measurements. The runs are spin-polarised, and for such a Ti cases with and without spin compare poorly.", "r²SCAN": 453.84, "RPBE": 454.22, "PBEsol": 454.28}, {"member": "bare Au(111)", "note": "2p3/2 of Ti in Cl3Ti, bonded to 3 Cl, and to 3 Au of the surface; its own record has a doubt; its sort is unchecked against measurements. The runs have no spin, and for such a Ti cases with and without spin compare poorly.", "PBEsol": 455.49}, {"member": "bare Co(0001)", "note": "2p3/2 of Ti in Cl3Ti, bonded to 3 Cl, and to 2 Co of the surface; its own record has a doubt; its sort is unchecked against measurements. The runs are spin-polarised, and for such a Ti cases with and without spin compare poorly.", "r²SCAN": 454.44, "RPBE": 454.68, "PBEsol": 454.73}, {"member": "bare Ir(111)", "note": "2p3/2 of Ti in Cl3Ti, bonded to 3 Cl, and to 3 Ir of the surface; its own record has a doubt; its sort is unchecked against measurements. The runs have no spin, and for such a Ti cases with and without spin compare poorly.", "RPBE": 455.09, "PBEsol": 455.06}, {"member": "bare Mo(110)", "note": "2p3/2 of Ti in Cl3Ti, bonded to 3 Cl, and to 3 Mo of the surface; its own record has a doubt; its sort is unchecked against measurements. The runs have no spin, and for such a Ti cases with and without spin compare poorly.", "RPBE": 454.11, "PBEsol": 454.11}, {"member": "bare Pd(111)", "note": "2p3/2 of Ti in Cl3Ti, bonded to 3 Cl, and to 3 Pd of the surface; its own record has a doubt; its sort is unchecked against measurements. The runs have no spin, and for such a Ti cases with and without spin compare poorly.", "RPBE": 455.18, "PBEsol": 455.14}, {"member": "bare Pt(111)", "note": "2p3/2 of Ti in Cl3Ti, bonded to 3 Cl, and to 3 Pt of the surface; its own record has a doubt; its sort is unchecked against measurements. The runs have no spin, and for such a Ti cases with and without spin compare poorly.", "RPBE": 455.38, "PBEsol": 455.34}, {"member": "bare Rh(111)", "note": "2p3/2 of Ti in Cl3Ti, bonded to 3 Cl, and to 3 Rh of the surface; its own record has a doubt; its sort is unchecked against measurements. The runs have no spin, and for such a Ti cases with and without spin compare poorly.", "RPBE": 454.99, "PBEsol": 454.95}, {"member": "bare Ru(0001)", "note": "2p3/2 of Ti in Cl3Ti, bonded to 3 Cl, and to Ru of the surface; its own record has a doubt; its sort is unchecked against measurements. The runs have no spin, and for such a Ti cases with and without spin compare poorly.", "RPBE": 454.55, "PBEsol": 454.52}, {"member": "bare TiN(100)", "note": "2p3/2 of Ti in Cl3Ti, bonded to 3 Cl, and to N and Ti of the surface; its own record has a doubt; its sort is unchecked against measurements. The runs are spin-polarised, and for such a Ti cases with and without spin compare poorly.", "r²SCAN": 453.7, "RPBE": 454.14, "PBEsol": 454.24}, {"member": "bare W(110)", "note": "2p3/2 of Ti in Cl3Ti, bonded to 3 Cl, and to 4 W of the surface; its own record has a doubt; its sort is unchecked against measurements. The runs have no spin, and for such a Ti cases with and without spin compare poorly.", "RPBE": 454.66, "PBEsol": 454.64}]}, {"quantity": "Cl 2p3/2 binding energy from the Fermi level, in eV", "methods_and_checks": ["Plane-wave PAW DFT in VASP 6.6.1, as the difference of total energies with and without a core hole, corrected on a surface for the hole's periodic images. Each functional takes the same structure, which r²SCAN+rVV10 in our DFT code relaxed, mostly from a learned potential's proposal. Each element's binding energies are tied to one measured line, so the functionals' agreement on their size shows little, and it's their changes between members that test them. The runs have a frozen core, and on our test molecules r²SCAN's 2p shifts of Al, Si, P and S were on average 6 to 7% larger than all-electron PySCF's, by up to 0.6 eV, and some metals' were off by as large a share or more. A small shift whose initial- and final-state parts nearly cancel can be off by a larger one. A member with unlike atoms of an element gives the sort that its note names. Unless the quantity names an element, that atom can be of another element from one member to the next, as the one that binds comes first. Outside metals each face has its own zero, its vacuum level, so a change of binding energy between faces includes that of their potentials, and spectra wouldn't show it as it stands. Members can differ in their site and coverage, and their own records have the known errors."], "members": [{"member": "Mo(110), with half a layer of O in threefold hollows (2×1)", "note": "2p3/2 of Cl, bonded to 3 Mo of the surface; its sort is unchecked against measurements", "r²SCAN": 198.83, "RPBE": 198.88, "PBEsol": 198.95}, {"member": "Ru(0001), with a quarter layer of O in hcp hollows (2×2)", "note": "2p3/2 of Cl, bonded to 3 Ru of the surface; its sort is unchecked against measurements", "r²SCAN": 198.58, "RPBE": 198.66, "PBEsol": 198.73}, {"member": "W(110), with half a layer of O in threefold hollows (2×1)", "note": "2p3/2 of Cl, bonded to 3 W of the surface; its sort is unchecked against measurements", "r²SCAN": 199.05, "RPBE": 199.11, "PBEsol": 199.15}, {"member": "bare Ag(111)", "note": "2p3/2 of Cl, bonded to 3 Ag of the surface; its sort is unchecked against measurements", "r²SCAN": 197.65, "RPBE": 197.69, "PBEsol": 197.69}, {"member": "bare Al(111)", "note": "2p3/2 of Cl, bonded to Al of the surface; its sort is unchecked against measurements", "r²SCAN": 198.11, "RPBE": 198.14, "PBEsol": 198.19}, {"member": "bare Au(111)", "note": "2p3/2 of Cl, bonded to 3 Au of the surface; its sort is unchecked against measurements", "r²SCAN": 197.39, "RPBE": 197.5, "PBEsol": 197.54}, {"member": "bare Co(0001)", "note": "2p3/2 of Cl, bonded to 3 Co of the surface; its sort is unchecked against measurements", "r²SCAN": 198.63, "RPBE": 198.66, "PBEsol": 198.7}, {"member": "bare Ir(111)", "note": "2p3/2 of Cl, bonded to 3 Ir of the surface; its sort is unchecked against measurements", "r²SCAN": 198.73, "RPBE": 198.82, "PBEsol": 198.88}, {"member": "bare Mo(110)", "note": "2p3/2 of Cl, bonded to 3 Mo of the surface; its sort is unchecked against measurements", "r²SCAN": 199.38, "RPBE": 199.41, "PBEsol": 199.44}, {"member": "bare Pd(111)", "note": "2p3/2 of Cl, bonded to 3 Pd of the surface; its sort is unchecked against measurements", "r²SCAN": 197.96, "RPBE": 198.06, "PBEsol": 198.12}, {"member": "bare Pt(111)", "note": "2p3/2 of Cl, bonded to 3 Pt of the surface; its own record has a doubt; its sort is unchecked against measurements", "r²SCAN": 198.41, "RPBE": 198.5, "PBEsol": 198.56}, {"member": "bare Rh(111)", "note": "2p3/2 of Cl, bonded to 3 Rh of the surface; its sort is unchecked against measurements", "r²SCAN": 198.53, "RPBE": 198.61, "PBEsol": 198.67}, {"member": "bare Ru(0001)", "note": "2p3/2 of Cl, bonded to 3 Ru of the surface; its own record has a doubt; its sort is unchecked against measurements", "r²SCAN": 198.92, "RPBE": 198.98, "PBEsol": 199.04}, {"member": "bare TiN(100)", "note": "2p3/2 of Cl, bonded to Ti of the surface; its own record has a doubt; its sort is unchecked against measurements", "r²SCAN": 197.95, "RPBE": 198.02, "PBEsol": 198.0}, {"member": "bare W(110)", "note": "2p3/2 of Cl, bonded to 3 W of the surface; its own record has a doubt; its sort is unchecked against measurements", "r²SCAN": 199.57, "RPBE": 199.62, "PBEsol": 199.65}], "agreement": {"margin": 0.1, "all methods": {"on_each_member's_sign": {"agree": 15, "disagree": 0}, "on_each_pair's_order": {"agree": 97, "disagree": 0, "too_close_to_tell": 8}}, "RPBE against r²SCAN": {"on_each_member's_sign": {"agree": 15, "disagree": 0}, "on_each_pair's_order": {"agree": 97, "disagree": 0, "too_close_to_tell": 8}, "mean_difference": 0.0647, "mean_absolute_difference_as_percent_of_the_mean_size": 0.0, "mean_absolute_difference_in_changes_between_members_as_percent_of_their_mean_size": 4.3}, "PBEsol against r²SCAN": {"on_each_member's_sign": {"agree": 15, "disagree": 0}, "on_each_pair's_order": {"agree": 97, "disagree": 0, "too_close_to_tell": 8}, "mean_difference": 0.108, "mean_absolute_difference_as_percent_of_the_mean_size": 0.1, "mean_absolute_difference_in_changes_between_members_as_percent_of_their_mean_size": 6.8}}}, {"quantity": "shift from the substrate's own line, of a surface atom that the species has changed, in eV", "methods_and_checks": ["Plane-wave PAW DFT in VASP 6.6.1, as the difference of total energies with and without a core hole, corrected on a surface for the hole's periodic images. Each functional takes the same structure, which r²SCAN+rVV10 in our DFT code relaxed, mostly from a learned potential's proposal. Each element's binding energies are tied to one measured line, so the functionals' agreement on their size shows little, and it's their changes between members that test them. The runs have a frozen core, and on our test molecules r²SCAN's 2p shifts of Al, Si, P and S were on average 6 to 7% larger than all-electron PySCF's, by up to 0.6 eV, and some metals' were off by as large a share or more. A small shift whose initial- and final-state parts nearly cancel can be off by a larger one. A member with unlike atoms of an element gives the sort that its note names. Unless the quantity names an element, that atom can be of another element from one member to the next, as the one that binds comes first. Outside metals each face has its own zero, its vacuum level, so a change of binding energy between faces includes that of their potentials, and spectra wouldn't show it as it stands. Members can differ in their site and coverage, and their own records have the known errors."], "members": [{"note": "3d5/2 of surface Mo bonded to O and 10 Mo, and to Cl of the species; its sort is unchecked against measurements", "RPBE": 0.1, "PBEsol": 0.11}, {"note": "3d5/2 of surface Ru bonded to O and 9 Ru, and to Cl of the species; its sort is unchecked against measurements", "r²SCAN": 0.21, "RPBE": 0.2, "PBEsol": 0.21}, {"note": "4f7/2 of surface W bonded to O and 10 W, and to Cl of the species; its sort is unchecked against measurements", "RPBE": 0.12, "PBEsol": 0.12}, {"note": "3d5/2 of surface Ag bonded to 9 Ag, and to Cl of the species; its sort is unchecked against measurements", "r²SCAN": -0.22, "RPBE": -0.21, "PBEsol": -0.22}, {"note": "2p3/2 of surface Al bonded to 6 Al, and to Cl of the species; its sort is unchecked against measurements", "r²SCAN": 0.41, "RPBE": 0.42, "PBEsol": 0.42}, {"note": "2p3/2 of surface Al bonded to 3 N, and to Cl of the species; the mean of 2 at 0.37 and 2 at 1.31 in r²SCAN; its own record has a doubt; its sort is unchecked against measurements", "r²SCAN": 0.84, "HSE06": 0.87, "PBEsol": 0.78}, {"note": "4f7/2 of surface Au bonded to 9 Au, and to Cl of the species; its sort is unchecked against measurements", "r²SCAN": -0.42, "RPBE": -0.4, "PBEsol": -0.39}, {"note": "2p3/2 of surface Co bonded to 9 Co, and to Ti of the species; its own record has a doubt; its sort is unchecked against measurements", "r²SCAN": 0.17, "RPBE": 0.21, "PBEsol": 0.18}, {"note": "2p3/2 of surface Ga bonded to 3 As, and to Cl of the species; its sort is unchecked against measurements", "r²SCAN": 0.13, "HSE06": 0.15, "PBEsol": 0.11}, {"note": "3d5/2 of surface Ge bonded to 3 Ge, and to Cl of the species; its sort is unchecked against measurements", "r²SCAN": 0.41, "HSE06": 0.47, "PBEsol": 0.36}, {"note": "3d5/2 of surface In bonded to 3 As, and to Cl of the species; its sort is unchecked against measurements", "r²SCAN": 0.1, "HSE06": 0.12, "PBEsol": 0.09}, {"note": "3d5/2 of surface In bonded to 3 P, and to Cl of the species; its sort is unchecked against measurements", "r²SCAN": 0.08, "HSE06": 0.09, "PBEsol": 0.06}, {"note": "4f7/2 of surface Ir bonded to 9 Ir, and to Ti of the species; its sort is unchecked against measurements", "r²SCAN": -0.25, "RPBE": -0.26, "PBEsol": -0.27}, {"note": "2p3/2 of surface Mg bonded to 3 O, and to Cl of the species; its own record has a doubt; its sort is unchecked against measurements", "r²SCAN": 0.52, "HSE06": 0.57, "PBEsol": 0.5}, {"note": "3d5/2 of surface Mo bonded to 10 Mo, and to Cl of the species; its sort is unchecked against measurements", "r²SCAN": -0.15, "RPBE": -0.17, "PBEsol": -0.16}, {"note": "3d5/2 of surface Pd bonded to 9 Pd, and to Cl of the species; its sort is unchecked against measurements", "r²SCAN": -0.2}, {"note": "4f7/2 of surface Pt bonded to 9 Pt, and to Ti of the species; its own record has a doubt; its sort is unchecked against measurements", "r²SCAN": 0.56, "RPBE": 0.48, "PBEsol": 0.44}, {"note": "3d5/2 of surface Rh bonded to 9 Rh, and to Ti of the species; its sort is unchecked against measurements", "r²SCAN": -0.1, "RPBE": -0.13, "PBEsol": -0.16}, {"note": "3d5/2 of surface Ru bonded to 9 Ru, and to Ti of the species; its own record has a doubt; its sort is unchecked against measurements", "r²SCAN": -0.4, "RPBE": -0.38, "PBEsol": -0.4}, {"note": "2p3/2 of surface Ti bonded to 5 N, and to Cl of the species; the mean of 2 at 0.05 and 1 at 0.59 in r²SCAN; its own record has a doubt; its sort is unchecked against measurements"}, {"note": "4f7/2 of surface W bonded to 10 W, and to Cl and Ti of the species; its own record has a doubt; its sort is unchecked against measurements", "r²SCAN": -0.1, "RPBE": -0.09, "PBEsol": -0.08}, {"note": "2p3/2 of surface Ti bonded to 5 O, and to Cl of the species; its own record has a doubt; its sort is unchecked against measurements. Its energy was slow to settle, probably as electrons drifted into a level that the hole pulls down, so every functional's value may include some or all of that transfer.", "HSE06": 0.17, "PBEsol": 0.1}, {"note": "2p3/2 of surface Ga bonded to 3 O, and to Cl of the species; the mean of 2 at 0.08 and 2 at 0.64 in r²SCAN; its own record has a doubt; its sort is unchecked against measurements", "r²SCAN": 0.36, "HSE06": 0.36, "PBEsol": 0.35}]}, {"quantity": "Ti 2p3/2 binding energy from the clean face's vacuum level, in eV", "methods_and_checks": ["Plane-wave PAW DFT in VASP 6.6.1, as the difference of total energies with and without a core hole, corrected on a surface for the hole's periodic images. Each functional takes the same structure, which r²SCAN+rVV10 in our DFT code relaxed, mostly from a learned potential's proposal. Each element's binding energies are tied to one measured line, so the functionals' agreement on their size shows little, and it's their changes between members that test them. The runs have a frozen core, and on our test molecules r²SCAN's 2p shifts of Al, Si, P and S were on average 6 to 7% larger than all-electron PySCF's, by up to 0.6 eV, and some metals' were off by as large a share or more. A small shift whose initial- and final-state parts nearly cancel can be off by a larger one. A member with unlike atoms of an element gives the sort that its note names. Unless the quantity names an element, that atom can be of another element from one member to the next, as the one that binds comes first. Outside metals each face has its own zero, its vacuum level, so a change of binding energy between faces includes that of their potentials, and spectra wouldn't show it as it stands. Members can differ in their site and coverage, and their own records have the known errors."], "members": [{"member": "bare AlN(10-10)", "note": "2p3/2 of Ti in Cl3Ti, bonded to 3 Cl, and to 2 N of the surface; its own record has a doubt; its sort is unchecked against measurements. Its energy was slow to settle, probably as electrons drifted into a level that the hole pulls down, so every functional's value may include some or all of that transfer. Its values, but for PBEsol's, are from a second start, which stops sooner, with less transfer of electrons, and where a transfer is real the first may be the better.", "r²SCAN": 461.69, "HSE06": 461.66, "PBEsol": 461.38}, {"member": "bare GaAs(110)", "note": "2p3/2 of Ti in Cl3Ti, bonded to 3 Cl, and to As of the surface; its own record has a doubt; its sort is unchecked against measurements. Its energy was slow to settle, probably as electrons drifted into a level that the hole pulls down, so every functional's value may include some or all of that transfer. Its values, but for PBEsol's, are from a second start, which stops sooner, with less transfer of electrons, and where a transfer is real the first may be the better.", "PBEsol": 460.96}, {"member": "bare Ge(100), with buckled dimers (p(2×2))", "note": "2p3/2 of Ti in Cl3Ti, bonded to 3 Cl, and to 2 Ge of the surface; its own record has a doubt; its sort is unchecked against measurements. Its energy was slow to settle, probably as electrons drifted into a level that the hole pulls down, so every functional's value may include some or all of that transfer.", "r²SCAN": 460.61, "HSE06": 460.39, "PBEsol": 460.31}, {"member": "bare InAs(110)", "note": "2p3/2 of Ti in Cl3Ti, bonded to 3 Cl, and to As of the surface; its own record has a doubt; its sort is unchecked against measurements. Its energy was slow to settle, probably as electrons drifted into a level that the hole pulls down, so every functional's value may include some or all of that transfer.", "r²SCAN": 461.1, "HSE06": 461.14, "PBEsol": 460.75}, {"member": "bare InP(110)", "note": "2p3/2 of Ti in Cl3Ti, bonded to 3 Cl, and to P of the surface; its own record has a doubt; its sort is unchecked against measurements. Its energy was slow to settle, probably as electrons drifted into a level that the hole pulls down, so every functional's value may include some or all of that transfer.", "r²SCAN": 461.39, "HSE06": 461.5, "PBEsol": 461.06}, {"member": "bare MgO(100)", "note": "2p3/2 of Ti in Cl3Ti, bonded to 3 Cl, and to 2 O of the surface; its own record has a doubt; its sort is unchecked against measurements. Its energy was slow to settle, probably as electrons drifted into a level that the hole pulls down, so every functional's value may include some or all of that transfer.", "r²SCAN": 461.69, "HSE06": 461.87, "PBEsol": 461.33}, {"member": "bare rutile TiO₂(110)", "note": "2p3/2 of Ti in Cl3Ti, bonded to 3 Cl, and to 3 O of the surface; its sort is unchecked against measurements", "r²SCAN": 463.57, "HSE06": 463.78, "PBEsol": 463.11}, {"member": "bare β-Ga₂O₃(010)", "note": "2p3/2 of Ti in Cl3Ti, bonded to 3 Cl, and to 2 O of the surface; its own record has a doubt; its sort is unchecked against measurements. Its energy was slow to settle, probably as electrons drifted into a level that the hole pulls down, so every functional's value may include some or all of that transfer.", "r²SCAN": 463.72, "HSE06": 463.97, "PBEsol": 463.32}]}, {"quantity": "Cl 2p3/2 binding energy from the clean face's vacuum level, in eV", "methods_and_checks": ["Plane-wave PAW DFT in VASP 6.6.1, as the difference of total energies with and without a core hole, corrected on a surface for the hole's periodic images. Each functional takes the same structure, which r²SCAN+rVV10 in our DFT code relaxed, mostly from a learned potential's proposal. Each element's binding energies are tied to one measured line, so the functionals' agreement on their size shows little, and it's their changes between members that test them. The runs have a frozen core, and on our test molecules r²SCAN's 2p shifts of Al, Si, P and S were on average 6 to 7% larger than all-electron PySCF's, by up to 0.6 eV, and some metals' were off by as large a share or more. A small shift whose initial- and final-state parts nearly cancel can be off by a larger one. A member with unlike atoms of an element gives the sort that its note names. Unless the quantity names an element, that atom can be of another element from one member to the next, as the one that binds comes first. Outside metals each face has its own zero, its vacuum level, so a change of binding energy between faces includes that of their potentials, and spectra wouldn't show it as it stands. Members can differ in their site and coverage, and their own records have the known errors."], "members": [{"member": "bare AlN(10-10)", "note": "2p3/2 of Cl, bonded to 2 Al of the surface; its own record has a doubt; its sort is unchecked against measurements", "r²SCAN": 203.59, "HSE06": 203.51, "PBEsol": 203.63}, {"member": "bare GaAs(110)", "note": "2p3/2 of Cl, bonded to Ga of the surface; its sort is unchecked against measurements", "r²SCAN": 202.85, "HSE06": 202.81, "PBEsol": 202.88}, {"member": "bare Ge(100), with buckled dimers (p(2×2))", "note": "2p3/2 of Cl in Cl3Ti, bonded to Ti, and to Ge of the surface; its sort is unchecked against measurements", "r²SCAN": 204.03, "HSE06": 203.99, "PBEsol": 203.98}, {"member": "bare InAs(110)", "note": "2p3/2 of Cl, bonded to In of the surface; its sort is unchecked against measurements", "r²SCAN": 202.38, "HSE06": 202.32, "PBEsol": 202.4}, {"member": "bare InP(110)", "note": "2p3/2 of Cl, bonded to In of the surface; its sort is unchecked against measurements", "r²SCAN": 202.54, "HSE06": 202.49, "PBEsol": 202.58}, {"member": "bare MgO(100)", "note": "2p3/2 of Cl in Cl3Ti, bonded to Ti, and to Mg of the surface; its own record has a doubt; its sort is unchecked against measurements", "r²SCAN": 202.52, "HSE06": 202.51, "PBEsol": 202.57}, {"member": "bare rutile TiO₂(110)", "note": "2p3/2 of Cl in Cl3Ti, bonded to Ti, and to Ti of the surface; its sort is unchecked against measurements", "r²SCAN": 204.07, "HSE06": 204.19, "PBEsol": 204.04}, {"member": "bare β-Ga₂O₃(010)", "note": "2p3/2 of Cl, bonded to 2 Ga of the surface; its own record has a doubt; its sort is unchecked against measurements", "r²SCAN": 205.37, "HSE06": 205.39, "PBEsol": 205.34}], "agreement": {"margin": 0.1, "all methods": {"on_each_member's_sign": {"agree": 8, "disagree": 0}, "on_each_pair's_order": {"agree": 26, "disagree": 0, "too_close_to_tell": 2}}, "HSE06 against r²SCAN": {"on_each_member's_sign": {"agree": 8, "disagree": 0}, "on_each_pair's_order": {"agree": 26, "disagree": 0, "too_close_to_tell": 2}, "mean_difference": -0.0175, "mean_absolute_difference_as_percent_of_the_mean_size": 0.0, "mean_absolute_difference_in_changes_between_members_as_percent_of_their_mean_size": 5.7}, "PBEsol against r²SCAN": {"on_each_member's_sign": {"agree": 8, "disagree": 0}, "on_each_pair's_order": {"agree": 26, "disagree": 0, "too_close_to_tell": 2}, "mean_difference": 0.00875, "mean_absolute_difference_as_percent_of_the_mean_size": 0.0, "mean_absolute_difference_in_changes_between_members_as_percent_of_their_mean_size": 3.7}}}]}